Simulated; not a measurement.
{"formula": "CuSe2Cl", "space_group": "P2_1/c", "property": "effective masses", "method": {"name": "r²SCAN+rVV10 without spin–orbit coupling or phonons, as the bare bands' conductivity masses, averaged over each edge's carriers at 300 K", "program": "The DFT code and BoltzTraP2 26.3.1"}, "notes": ["The layers lie in the ab plane.", "A carrier's mass is the harmonic mean over directions.", "The distance to the next band is the least at one k-point, among the states within 0.1 eV of the edge.", "Coordinates of k are in the reciprocal axes of the conventional cell.", "The remaining notes are on the crystal's structure and ground state.", "r²SCAN+rVV10 puts Cu's and Ag's filled d levels too high, so such a compound's gap is typically 0.6 to 1.1 eV too narrow, and can close."], "caution": "Some of these results are doubtful; see the notes after them.", "structure": {"cell": {"a": 7.678, "b": 4.799, "c": 11.316, "beta": 116.76}, "sites": [["Cu", "4e", 0.1773, 0.1661, 0.2478], ["Se", "4e", 0.2948, -0.0004, 0.6494], ["Se", "4e", 0.4231, 0.6716, 0.846], ["Cl", "4e", 0.0943, 0.0828, 0.8872]], "relaxed_in": "r²SCAN+rVV10", "starting_structure": "a calculated one from the Materials Project"}, "values": {"electron_mass_mₑ": 0.94, "electron_masses_by_direction_mₑ": {"along b": 0.65, "at 7° from [101]": 0.89, "at 17° from [10−1]": 1.9}, "electron_mass_within_layers_mₑ": 0.94, "electron_density_of_states_mass_mₑ": 0.95, "effective_density_of_conduction_states_at_300_K_per_cm3": 2.3e+19, "conduction_bottom_at": "Γ", "distance_to_the_next_conduction_band_eV": 0.23, "hole_mass_mₑ": 1.7, "hole_masses_by_direction_mₑ": {"at 4° from a": 0.99, "along b": 1.4, "at 4° from the normal to the ab plane": 15}, "hole_mass_within_layers_mₑ": 1.1, "hole_density_of_states_mass_mₑ": 3.3, "effective_density_of_valence_states_at_300_K_per_cm3": 1.5e+20, "valence_top_at": "near k = (0.45, 0, −0.7)", "distance_to_the_next_valence_band_eV": 0.0}, "ground_state": {"method": "r²SCAN+rVV10", "program": "dft", "energy_above_hull_meV_per_atom": 0, "magnetic_order": "none"}, "notes_on_the_results": {"notes": ["The gap of these bands, 0.71 eV, is well under HSE06's with spin–orbit coupling, 1.53, so their edges may be other states than the real ones, or have other shapes."], "on_the_method": {"known_error": "These bands' gap is far from HSE06's, which our tests don't cover, and a light band's mass can then be off by a factor of two or more."}}, "run_times": {"this_property": ["r²SCAN+rVV10 single point with band energies, 7 runs (16 atoms, 72 k-points): from 9 s (bands at 1 k-point) to 42 s (bands at 320 k-points) on 16 vCPUs (AMD EPYC), summing to 3.1 min.", "BoltzTraP2, band interpolation and Boltzmann transport (16 atoms, 8 bands, 650 irreducible k-points): 35 s on 4 vCPUs (AMD EPYC).", "Together these used 52 vCPU-minutes."]}}